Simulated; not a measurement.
{"step": "Ni(acac)2* → Ni(acac)* + acac*", "covered_by": "C2H5*, 5 in the cell, or 3.0 a nm²", "abbreviations": {"acac": "acetylacetonate, C5H7O2"}, "face": "NiAl(110)", "about": "Part of a network of reactions for the thermal atomic layer deposition of NiAl on itself. The slab was cut from the crystal at rev-vdW-DF2's lattice (a = 2.881 Å), and is 6.2 Å thick, with its lowest 50% of atoms held and Al and Ni outermost. In rev-vdW-DF2 it had the lowest surface energy of 8 endings of 5 low-index faces that aren't polar, each in its smallest cell, at chemical potentials midway between those of the film's equilibria with its two neighbouring solids. In rev-vdW-DF2's tests of this slab with Cl, CO and an adatom, a finer k-mesh than the energies' moved an energy of adsorption by up to 0.02 eV (1.2%), a wider cell (where the site was the same) by 0.01 eV (1.1%), and more held layers by 0.04 eV (2.9%), where the percentages are of those energies' mean size.", "method": "Plane-wave PAW DFT in our DFT code. rev-vdW-DF2 made the structures and vibrations, from starts that learned potentials proposed, and r²SCAN+rVV10, optB88-vdW and RPBE are single points on those structures. optB88-vdW is close kin to rev-vdW-DF2, so their agreement shows little. RPBE has no dispersion, so it binds large fragments too weakly, to the slab and to each other. A star marks what is adsorbed. Energies are electronic, with no zero-point energy unless they say so. PET-MAD ran with D3 dispersion. The slab is Al56Ni56, with its lowest 56 atoms held, in a cell of 1.64 nm² by 25 Å, with a dipole correction. Its k-mesh is 2×2 shifted for structures and 3×3 for energies, which are extrapolated from a Gaussian smearing of 0.2 eV. Each energy had a search for lower electronic states. rev-vdW-DF2's also tested for a magnet, and the other methods have spin only where it found one. In a bond or a structure the slab's atoms are marked (s) and the layer's (l), and z is from the slab's highest atom under the layer alone. Atoms count as bonded within 1.22 times the sum of their covalent radii plus 0.1 Å, and hollows of different stacking aren't told apart. Wavenumbers are with the slab held still, so by the reduced mass the stretch of a bond to one of its atoms is too low, by up to about half where that atom is much the lighter. The layer is held still too, so the stretch of a heavy atom's bond to one of its light atoms can be several times too low. The layer's copies are spectators, and whatever the equation names is added to them. Every structure has that same count, which stay whole on the slab but are arranged anew, and its energy is taken against the layer alone, as its own search arranged it, which needn't be the lowest way. What is added can squeeze the spectators into the rest of a small cell, which can cost more than on a wide face at this coverage. Only a metal atom that is added, bare or in a complex, may bond to spectators, and not if one of its ligands is their like. Any other bond to one counts as another species, and so as another step. Whether such a layer would form, or last at a process's temperature, isn't tested here. Each reactant and product is at its lowest found, in a cell of its own with the whole layer. But Ni(acac)2* was sought by landing the free molecule, so a lower form may lie behind a barrier. A path may pass through such a form, and the values still count from the given one.", "the_layer_alone_in_rev-vdW-DF2": {"copies_by_their_bonds": {"C to 1 Al": 3, "C to 1 Al and 1 Ni": 2}}, "search": "The learned potential PET-MAD began 32 scans, tried tops in 112 further arrangements of the spectators, and refined the lowest. DFT tried 4 of its lowest paths, and a lower one may exist. Moves between sites, of the spectators too, are taken to be faster than the step.", "known_errors": ["Against 15 barriers of small molecules on Ru, Rh, Ir and NiAl, derived from measurements (three are those of functionals that match molecular beams, one of them RPBE), the mean absolute error was 0.41 eV (46% of the mean size) in rev-vdW-DF2, 0.50 (55%) in r²SCAN+rVV10, 0.35 (39%) in optB88-vdW and 0.16 (18%) in RPBE. On average rev-vdW-DF2 put the 7 from the gas 0.56 eV (77%) too low, the 5 splittings on the surface 0.29 eV (31%) too low and the 3 recombinations 0.28 eV (22%) too high. In rev-vdW-DF2, 29 differences between them of over 0.2 eV (0.87 on average) were 58% off, and 86% had the right sign. So rev-vdW-DF2 missed our pass mark (0.2 eV and 25%, with differences under 50% off and 85% right in sign). RPBE met it. Trends between faces are barely tested. No measured case had a halogen, a precursor or a large ligand, or was on Mo or a silicide.", "In all 26 whole reactions that were checked against tabulated enthalpies (of metal halides, carbonyls and RuO₄), all four methods put the way from the gaseous precursor to the film too far uphill, by a mean 1.6 to 1.9 eV a molecule (47% to 57% of the mean size). Their spread doesn't show this error, and how it's shared among the steps is unknown.", "That check is of clean faces. Among spectators only two values were checked, water's binding among O on Ru and CO's barrier to burning among O on Rh (with 0.44 of a layer, against the measured 0.5), and the mean absolute error was 0.18 eV (20% of the mean size) in rev-vdW-DF2, 0.33 (37%) in r²SCAN+rVV10, 0.18 (21%) in optB88-vdW and 0.27 (30%) in RPBE. These are too few for a pass.", "A lower arrangement may exist. A fragment that is no step's reactant has seldom had such a start.", "Of 161 random states and tops on covered faces, a search twice as long from another seed found one lower by over 0.1 eV for 29 (18%), by 1.12 eV at most, and only a higher one for 25. It found one for 1 of the 2 that had none.", "In 14 random cases with no spin in the narrower cells, VASP's r²SCAN+rVV10 gave the saddles' heights over their two ends within 0.008 eV of this program's on average (1.0% of their mean size), and 0.04 eV at worst."], "outcome": "On the lowest proposed path DFT couldn't converge this step's saddle, so the barrier is only an estimate, which may be too high or too low. The top is no stationary point: DFT relaxed it with its reacting coordinates held where PET-MAD's path was highest, and with springs on any other bond within the adsorbate that was about to part. ", "top_above_the_reactants_eV": {"clean": {"rev-vdW-DF2": 0.27, "r²SCAN+rVV10": 0.33, "optB88-vdW": 0.24, "RPBE": 0.38}}, "top_above_the_free_molecule_eV": {"clean": {"rev-vdW-DF2": -1.5, "r²SCAN+rVV10": -2.02, "optB88-vdW": -1.79, "RPBE": 0.45}}, "entrance": "PET-MAD pressed the molecule through the layer onto the slab and lifted it off in several ways, and DFT relaxed only the highest point of the lowest one or two, with the height of its centre held and springs that keep its bonds from stretching far, which can raise it. A point whose layer then moved by over 0.8 Å is passed over, so the easiest way in may be lower. It lay 4.4 Å from the slab, and at -0.20 eV against the free molecule in rev-vdW-DF2. So no clear barrier over the gas was seen, but the potential may hide one further in. The layer moved by up to 0.3 Å in that relaxation, so a point further in may lie higher.", "in_rev-vdW-DF2": {"apart": {"Ni(acac)2*": "Ni to 2 Al and 2 Ni; O to 1 Al (×2)"}, "at_the_top": {"bonds_to_the_slab_Å": {"Ni1–Ni(s)": [2.37], "O7–Al(s)": [1.88], "O15–Al(s)": [1.97], "O21–Al(s)": [1.98]}, "own_bonds_Å": {"C2–C6": 1.49, "C6–O7": 1.3, "C6–C8": 1.41, "C8–C10": 1.39, "C10–C11": 1.49, "Ni1–O15": 1.97, "C10–O15": 1.33, "C16–C20": 1.49, "Ni1–O21": 1.97, "C20–O21": 1.33, "C20–C22": 1.38, "C22–C24": 1.43, "C24–C25": 1.5, "Ni1–O29": 1.92, "C24–O29": 1.27}, "bader_charge_e": -1.22, "bader_charges_e": {"Ni1": 0.73, "C2": 0.02, "C6": 0.7, "O7": -1.32, "C8": -0.03, "C10": 0.62, "C11": 0.0, "O15": -1.27, "C16": 0.0, "C20": 0.61, "O21": -1.28, "C22": -0.04, "C24": 0.8, "C25": 0.01, "O29": -1.13}, "work_function_eV": {"the_layer_alone": 4.17, "with_it": 3.52}, "moment_of_the_cell_μB": 0.7, "wavenumbers_cm-1": "60i 46 59 62 73 79 93 102 111 118 128 148 156 159 171 180 196 201 204 212 228 258 272 294 303 375 416 423 425 478 504 512 554 591 618 623 655 776 786 902 906 923 928 988 988 996 996 1003 1004 1009 1012 1161 1165 1235 1253 1313 1333 1342 1342 1343 1352 1369 1397 1399 1404 1409 1418 1419 1425 1448 1479 1518 1548 2840 2876 2911 2932 2951 2961 2986 2994 3026 3038 3043 3046 3091 3096", "to_the_nearest_spectators_Å": ["H4–H(l) 2.07", "H4–H(l) 2.25", "O29–H(l) 2.40"], "structure_Å": "Ni1 0.00 0.00 1.76; C2 -3.63 0.57 3.66; H3 -3.20 1.57 3.78; H4 -4.58 0.70 3.11; H5 -3.84 0.14 4.64; C6 -2.72 -0.28 2.84; O7 -2.33 0.21 1.70; C8 -2.33 -1.56 3.27; H9 -2.83 -1.95 4.16; C10 -1.35 -2.36 2.70; C11 -1.10 -3.75 3.18; H12 -0.13 -3.80 3.70; H13 -1.90 -4.10 3.84; H14 -1.03 -4.44 2.31; O15 -0.52 -1.90 1.76; C16 0.14 4.00 3.14; H17 -0.93 4.01 3.41; H18 0.72 4.48 3.93; H19 0.22 4.59 2.20; C20 0.59 2.60 2.89; O21 -0.09 1.96 1.93; C22 1.65 2.04 3.57; H23 2.19 2.70 4.24; C24 2.13 0.70 3.47; C25 3.51 0.37 3.95; H26 3.91 1.12 4.66; H27 3.54 -0.63 4.40; H28 4.18 0.35 3.07; O29 1.46 -0.27 2.98; Ni(s) -0.16 -0.02 -0.61; Al(s) -2.54 0.64 -0.12; Al(s) -0.23 -2.52 -0.09; Al(s) -0.21 2.41 0.01; H(l) -6.05 2.15 3.20; H(l) -4.51 2.53 1.81; H(l) 1.99 -2.47 2.17"}}, "notes": ["The clean face's top is no saddle.", "The two faces' tops are bound in unlike ways, so their difference includes a change of path.", "In RPBE the reactant lies above the free molecule at this structure, so barriers and rates from that state mean little there."], "run_times": ["a search for a fragment's layers with the learned potential PET-MAD (238 atoms): 16,288 s on 16 vCPUs (Intel Xeon).", "anneals by molecular dynamics, and relaxations with a learned potential, and not DFT (147 atoms): 121 s on one shared H100.", "relaxations with a learned potential, and not DFT (147 atoms): 2 s on one shared H100.", "rev-vdW-DF2 relaxation of a slab in our DFT code, 4 runs (147 atoms): 197 to 378 s each on 16 vCPUs (AMD EPYC, Intel Xeon).", "rev-vdW-DF2 single point on a slab in our DFT code, with a search for lower electronic states, 2 runs (147 atoms): 119 to 397 s each on 16 vCPUs (AMD EPYC, Intel Xeon).", "a search for a fragment's poses with the learned potential PET-MAD (141 atoms): 1,424 s on 16 vCPUs (AMD EPYC).", "a search for a step's saddles with the learned potential PET-MAD, 2 runs (141 to 176 atoms): 4,302 to 6,234 s each on 16 vCPUs (AMD EPYC).", "a search for a fragment's poses among spectators with the learned potential PET-MAD (176 atoms): 3,088 s on 16 vCPUs (Intel Xeon).", "rev-vdW-DF2 search for a saddle and its ends in our DFT code, with the learned potential PET-MAD choosing the steps (176 atoms): 17,930 s on 16 vCPUs (Intel Xeon).", "r²SCAN+rVV10 single point on a slab in our DFT code, with a search for lower electronic states (147 atoms): 1,026 s on 16 vCPUs (Intel Xeon).", "optB88-vdW single point on a slab in our DFT code, with a search for lower electronic states (147 atoms): 163 s on 16 vCPUs (Intel Xeon).", "RPBE single point on a slab in our DFT code, with a search for lower electronic states (147 atoms): 55 s on 16 vCPUs (AMD EPYC).", "rev-vdW-DF2 single point on a slab in our DFT code, with a search for lower electronic states (176 atoms): 204 s on 32 vCPUs (AMD EPYC).", "r²SCAN+rVV10 single point on a slab in our DFT code, with a search for lower electronic states (176 atoms): 268 s on 32 vCPUs (AMD EPYC).", "optB88-vdW single point on a slab in our DFT code, with a search for lower electronic states (176 atoms): 170 s on 32 vCPUs (AMD EPYC).", "RPBE single point on a slab in our DFT code, with a search for lower electronic states (176 atoms): 131 s on 32 vCPUs (AMD EPYC).", "rev-vdW-DF2 force constants of an adsorbate by finite differences in our DFT code, 5 runs (176 atoms): 1,639 to 5,824 s each on 16 vCPUs (AMD EPYC, Intel Xeon)."]}